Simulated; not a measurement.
{"formula": "HgTiO3", "space_group": "R-3c", "property": "refractive index and optical absorption", "method": {"name": "r²SCAN by independent particles, moved to HSE06's gap, without excitons, local fields, phonons or spin–orbit coupling", "program": "dft", "known_error": "In our tests on 54 crystals with direct gaps over 1.2 eV, it missed the refractive index measured below the gap by 3% on average, while Abbe numbers were about a quarter too high, and absorption near the edge was often only half the measured."}, "notes": ["If p, d or f levels of Hg form a band edge, spin–orbit coupling mixes them, which can brighten a weak or forbidden transition, though not one that parity forbids, and can shrink the spread between polarisations.", "The onsets share the error of HSE06's gap. In our tests on 25 oxides of early transition metals to which it gave 2 to 4 eV, HSE06 missed the measured gap, mostly an edge of absorption, by 0.4 eV on average, and was usually too wide.", "The remaining notes are on the crystal's structure and ground state.", "The measured crystal that matches it was made under high pressure, and may be only metastable at normal pressure.", "A real form can lie above another if it is made at high pressure or temperature. DFT can also misrank two forms, as r²SCAN puts rutile above anatase, and hcp Co above bcc.", "The gap in r²SCAN is typically 20 to 30% too narrow, by our tests."], "caution": "Some of these results are doubtful; see the notes after them.", "values": {"refractive_index_at_long_wavelengths": 2.56, "electronic_permittivity": 6.57, "refractive_index_at_589_nm": 2.73, "refractive_index_at_589_nm_by_polarisation": {"across c": 2.76, "along c": 2.65}, "birefringence_at_long_wavelengths": 0.102, "birefringence_at_589_nm": 0.116, "abbe_number": 12, "onset_of_direct_absorption_at_1_per_μm_eV": 3.32, "onset_above_band_gap_eV": 0.52, "onset_of_direct_absorption_at_10_per_μm_eV": 3.63, "direct_absorption_at_589_nm_per_μm": 0, "efficiency_of_an_ideal_solar_cell_0.5_μm_thick_by_direct_absorption_percent": 1.9}, "structure": {"cell": {"a": 5.385, "c": 13.64}, "sites": [["Hg", "6a", 0, 0, 0.25], ["Ti", "6b", 0, 0, 0], ["O", "18e", 0.4166, 0, 0.25]], "relaxed_in": "r²SCAN", "starting_structure": "a measured one from the Crystallography Open Database"}, "ground_state": {"method": "r²SCAN", "program": "dft", "energy_above_hull_meV_per_atom": 73, "magnetic_order": "none"}, "notes_on_the_results": {"notes": ["Every transition is moved up by 0.97 eV, which makes the least direct gap 2.79 eV, as in HSE06. That is also its band gap.", "The transition across r²SCAN's least direct gap, at Γ, is forbidden or nearly so: its Kane energy 2|p|²/m is under 0.01 eV. The first transition at that point whose mean Kane energy is 1 eV or more lies 0.50 eV higher.", "Direct absorption that is under 1 per μm, but can still matter in a thick piece, begins at the least direct gap of 2.79 eV.", "Some polarisation reaches 1 per μm at 3.31 eV, and at 3.44 eV all of them do, a spread of 0.14 eV. By axis, it is first reached at 3.31 eV across c and 3.44 eV along c.", "Up to 10 eV, the mean ε₂, smoothed, has a peak of 12 at 4.5 eV.", "Sunlight (AM1.5G) offers 3.1 mA/cm² above the band gap of 2.79 eV, of which a film 500 nm thick on a mirror, with no reflection at its front, absorbs 0.8. With only the radiative loss of a perfect absorber with that gap, a film's efficiency would be 1.9%.", "Spin–orbit coupling, which is left out, narrows the least direct gap by 0.06 eV, and may move the onsets by as much. The Abbe number would be lower, with the edge so near to blue light.", "The remaining notes are on the crystal's structure and ground state.", "Another structure of this formula, one built by analogy with a form of CdTiO₃, in space group R-3, lies 19 meV per atom below the crystal."]}, "run_times": {"this_property": ["HSE06 single point with band energies (10 atoms, 108 k-points, bands at 2 k-points): 15 s on 16 vCPUs (AMD EPYC).", "r²SCAN single point with independent-particle optics, 2 runs (10 atoms, 162 k-points): 8 s (1 k-point for the optics, 25 empty bands) and 5.5 min (37 empty bands) on 4 vCPUs (AMD EPYC).", "Together these used 27 vCPU-minutes."]}}